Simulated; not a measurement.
{"formula": "Y(BH4)3", "space_group": "Fm-3c", "property": "band gap", "method": {"name": "HSE06, without phonons or spin–orbit coupling, but for the values that name the coupling", "program": "dft"}, "values": {"band_gap_eV": 5.89, "gap_type": "direct", "valence_top_at": "Γ", "conduction_bottom_at": "Γ", "least_direct_gap_eV": 5.89, "band_gap_with_spin_orbit_eV": 5.87}, "structure": {"cell": {"a": 10.993}, "sites": [["Y", "8b", 0, 0, 0], ["B", "24c", 0.25, 0, 0], ["H", "96i", 0, 0.0927, 0.1886]], "relaxed_in": "r²SCAN", "starting_structure": "a calculated one from the Open Quantum Materials Database"}, "ground_state": {"method": "r²SCAN", "program": "dft", "energy_above_hull_meV_per_atom": 0, "band_gap_eV": 5.07, "magnetic_order": "none"}, "notes_on_the_results": {"notes": ["The gap with spin–orbit coupling is HSE06's, less the 0.02 eV that the coupling takes from the gap in r²SCAN on this structure."], "on_the_method": {"known_error": "In our tests on crystals other than halides to which it gave 4 to 6 eV, HSE06 missed 14 measured band gaps by 0.4 eV on average, nearly always too narrow, and 28 edges of absorption by as much, either way."}}, "run_times": {"this_property": ["HSE06 single point with band energies (32 atoms, 16 k-points, bands at 2 k-points): 11 s on 16 vCPUs (AMD EPYC).", "r²SCAN+SOC single point with band energies (32 atoms, 3×3×3 k-mesh, with a search for the band edges over many further k-points): 6 s on 16 vCPUs (AMD EPYC).", "Together these used 4.5 vCPU-minutes.", "Of these, the runs added for a study of the band edges with spin–orbit coupling (methods run: r²SCAN+SOC) used 96 vCPU-seconds.", "A calculation may also rest on runs that weren't added for it."]}}